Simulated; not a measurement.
{"formula": "HfH2Po", "space_group": "R3m", "property": "relaxed structure and formation energy", "method": {"name": "r²SCAN", "program": "our DFT code", "known_error": "On compounds other than oxides and halides in our tests, it missed measured formation enthalpies by 0.06 eV per atom and volumes by 1.6% on average."}, "notes": ["A learned potential took the relaxation's first steps, and DFT finished it. No distortion of lower symmetry was looked for, except any that an order of spins or orbitals brings, so the crystal may be unstable against one.", "The values with spin–orbit coupling rest on a further run, with no atom moved. All the others leave it out. In our tests on six compounds, our DFT code and VASP differed by 0.01 eV per atom on average in the coupling's effect on the formation energy.", "The hull is built from a list of measured and predicted phases of these elements, in the same method. Most of those were relaxed by a learned potential and then loosely by DFT, which in a few left the potential's cell as it was.", "In our tests the cohesive energies of 22 transition metals missed by 0.4 eV per atom on average, and a compound carries its elements' errors in proportion.", "Without spin–orbit coupling, which lowers free atoms of Tl, Pb, Bi and Po, the cohesive energy is too high.", "The density takes Po's mass number as 209.", "The formation energy leaves out zero-point energy, which matters with so much hydrogen.", "A label such as H1 counts that element's sites, in the structure's order.", "Our list of phases has no other structure of this formula, so none was compared.", "Nearly all the compounds of Po from which the hull is built are copies of like elements' compounds, so a missing competing phase is likelier than usual.", "Polonium has no stable isotope, so this crystal is radioactive.", "Its two gaps alone don't show whether spin–orbit coupling has inverted the bands.", "Without spin–orbit coupling, the gap in r²SCAN of a compound of Pb, Bi or Po can be far wider than the real one, as it is in PbTe and Bi₂Te₃.", "With spin–orbit coupling a gap in r²SCAN is usually too narrow, unless the bands are inverted, so it needn't be nearer the real one than the gap without."], "caution": "Some of these results are doubtful; see the notes after them.", "structure": {"cell": {"a": 3.621, "c": 15.537}, "sites": [["Hf", "3a", 0, 0, 0], ["H", "3a", 0, 0, 0.3202], ["H", "3a", 0, 0, 0.6229], ["Po", "3a", 0, 0, 0.8011]], "relaxed_in": "r²SCAN", "before_relaxation": {"source": "a guess, made by putting other elements into another crystal's structure, with its cell estimated from like compounds, by learned potentials and a fit to DFT's volumes", "space_group": "R3m", "cell": {"a": 3.636, "c": 15.714}, "sites": [["Hf", "3a", 0, 0, 0], ["H", "3a", 0, 0, 0.3219], ["H", "3a", 0, 0, 0.6264], ["Po", "3a", 0, 0, 0.8001]]}}, "values": {"formation_energy_eV_per_atom": -0.41, "energy_above_hull_meV_per_atom": 43, "cohesive_energy_eV_per_atom": 3.71, "band_gap_eV": 0.35, "gap_is_direct": false, "least_direct_gap_eV": 0.9, "density_g_per_cm3": 11.0, "volume_Å3_per_atom": 14.7, "magnetic_order": "none", "formation_energy_with_spin_orbit_eV_per_atom": -0.363, "band_gap_with_spin_orbit_eV": 0.1, "least_direct_gap_with_spin_orbit_eV": 0.45, "dimensions_of_bonding": 3, "is_polar": true, "nearest_neighbours_Å": {"Hf–H": 2.1, "H–H": 2.14, "H–Po": 2.77}, "neighbours": {"Hf": "6 H (3 at 2.10 and 3 at 2.20 Å), 4 Po (3 at 2.96 and 1 at 3.09 Å) and 6 Hf at 3.62 Å", "H1": "3 Hf at 2.10 Å and 3 Po at 3.10 Å", "H2": "3 H at 2.14 Å, 3 Hf at 2.20 Å and 4 Po (1 at 2.77 and 3 at 3.19 Å)", "Po": "7 H (1 at 2.77, 3 at 3.10 and 3 at 3.19 Å) and 4 Hf (3 at 2.96 and 1 at 3.09 Å)"}, "shortest_distances_of_other_pairs_Å": {"Po–Po": 3.62}, "lowest_mixture_of_other_formulas": [{"formula": "Hf7H16", "space_group": "Fm-3m", "share_of_atoms": 0.411, "formation_energy_eV_per_atom": -0.492, "structure_is_from": "our own calculations"}, {"formula": "HfPo2", "space_group": "P-3m1", "share_of_atoms": 0.375, "formation_energy_eV_per_atom": -0.667, "structure_is_by_analogy": true}, {"formula": "H2", "share_of_atoms": 0.214}], "energy_above_that_mixture_meV_per_atom": 43}, "notes_on_the_results": {"notes": ["With a gap as narrow as this crystal's, r²SCAN can put the wrong valley lowest, as it does in Ge.", "Through its 6 H, Hf shares faces with 4 Po, edges with 6 Hf, and corners with 9 Po. Through its 7 H, Po shares faces with 4 Hf, edges with 6 Po, and corners with 9 Hf and 6 Po.", "The formation energy is relative to hcp Hf, H₂ molecules and simple cubic Po.", "The relaxed crystal is itself among the listed phases, one built by analogy with a form of HfH₂Te.", "No moments survive from a start with parallel spins.", "The band gap is indirect, from a point near k = (0.06, 0.03, 1.42) to a point near k = (0.13, 0.13, 1.5). At their nearest, the two edges' k-points lie 0.29 Å⁻¹ apart. The least direct gap lies at a point near k = (0.1, 0.1, 1.49). Here k is in the reciprocal axes of the conventional cell."]}, "run_times": {"relaxation_and_ground_state": ["The learned potential PET-MAD, first guess at the structure, which DFT may not use (4 atoms): 11 s on 4 vCPUs (AMD EPYC).", "Our DFT code, r²SCAN single point, 4 runs (4 atoms): from 4 s (196 k-points) to 10 s (196 k-points, spin-polarised) on 4 vCPUs (Intel Xeon), summing to 29 s.", "Our DFT code, r²SCAN relaxation, 2 runs (4 atoms): 19 s (320 k-points, 4 steps) and 24 s (196 k-points, 9 steps) on 4 vCPUs (Intel Xeon).", "Our DFT code, r²SCAN single point with band energies, 5 runs (4 atoms, 392 k-points): from 6 s (bands at 45 k-points) to 27 s (bands at 215 k-points) on 4 vCPUs (Intel Xeon), summing to 54 s.", "Our DFT code, r²SCAN+SOC single point with band energies, 2 runs (4 atoms, 196 k-points): 20 s (bands at 13 k-points) and 1.7 min (with a search for the band edges over many further k-points) on 4 vCPUs (Intel Xeon).", "Together these used 17 vCPU-minutes."]}}